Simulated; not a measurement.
{"formula": "TiAl", "space_group": "Pmma", "property": "optical response and colour of a metal", "method": {"name": "r²SCAN", "program": "dft", "known_error": "In our tests on 21 metals, its reflectance near 633 nm missed the measured one by 4 percentage points in the median, but by 19 to 28 in copper, TiN and AuAl₂, and in an earlier test by 38 in VN."}, "notes": ["The spectrum is that of independent particles, without local fields or spin–orbit coupling. The free electrons' damping isn't calculated, but taken as 0.1 eV. The transitions between bands are smeared by 0.1 eV, and their lifetimes, which would smooth peaks and dips, are left out.", "A reflectance is a flat surface's at normal incidence, and the colour is that of its mirror reflection in daylight. They and ε are means over polarisations. The film is free-standing and has that mean ε, and the sunlight is AM1.5G. The sphere is far smaller than the wavelength, and a value for a range is a mean over photon energy.", "These are the figures of the magnetic order that is given, and can change much with that order. The plasma energy and colour can be far off if the moments are false.", "The lowest plasmon is taken as the first energy at which ε₁ rises through zero with an ε₂ under 2, or under 5 if that zero is sharp. The strongest peak of energy loss can lie far higher. Over 8 eV ε₁ often grazes zero, so the plasmon can be many eV wide, and another zero could have counted. Its energy hasn't been tested against measurement.", "The remaining notes are on the crystal's structure and ground state.", "r²SCAN can give a metal moments that are too large, or that the real one lacks, and can choose the wrong order."], "caution": "The crystal's structure or ground state is in some doubt; see the notes after the results.", "values": {"unscreened_plasma_energy_of_free_electrons_eV": 3.09, "least_unscreened_plasma_energy_over_polarisations_eV": 2.55, "polarisation_of_plasmon_and_onset": "along c", "lowest_plasmon_eV": 16.24, "interband_onset_eV": null, "reflectance_percent": {"450 nm": 50, "550 nm": 51, "633 nm": 51, "650 nm": 51}, "permittivity_at_633_nm": {"ε1": 4.9, "ε2": 21}, "interband_ε2": {"0.5 eV": 66, "0.75 eV": 35, "1 eV": 29, "1.25 eV": 29, "1.5 eV": 21, "2 eV": 21, "3 eV": 17, "5 eV": 10}, "colour_CIELAB": {"L*": 77, "a*": 0, "b*": 1, "C*": 1}, "sunlight_absorbed_by_an_opaque_piece_percent": 45, "daylight_through_a_10_nm_film_percent": 22, "width_of_hyperbolic_range_eV": 0.0, "absorption_of_a_small_sphere_in_water_um2_per_um3": {"400 to 700 nm": 13, "700 to 1350 nm": 5.2}, "mean_interband_ε2_from_800_to_2500_nm": 34}, "structure": {"cell": {"a": 4.564, "b": 2.884, "c": 4.914}, "sites": [["Ti", "2e", 0.25, 0, 0.162], ["Al", "2f", 0.25, 0.5, 0.659]], "relaxed_in": "r²SCAN", "starting_structure": "a calculated one from the Open Quantum Materials Database"}, "ground_state": {"method": "r²SCAN", "program": "dft", "energy_above_hull_meV_per_atom": 27, "magnetic_order": "antiferromagnetic"}, "notes_on_the_results": {"notes": ["The free electrons' plasma energy is 3.09 eV (3.2 along a, 2.6 along b and 3.4 along c). The plasmon is given for light polarised along c, where the crystal conducts best. That polarisation's ε₁ first rises through zero at 1.00 eV, but with an ε₂ of 24 that is too damped to count as a plasmon. The lowest zero that is sharp, or has little loss, is the plasmon at 16.24 eV.", "Up to 8 eV, the mean ε₂ of the transitions between bands has a local peak of 13 at 6.1 eV. For light polarised along c, the ε₂ of the transitions between bands is already over 1 at 0.3 eV, the lowest energy that is looked at, so no onset is given. A clear window, in which it stays under 1 just above the plasmon, is looked for only where the plasmon lies under 5 eV.", "At 633 nm, depending on the polarisation, it reflects 51% along a, 55% along b and 48% along c, a contrast of 7 points.", "Between 0.5 and 5 eV, a small sphere of it in water absorbs with its most prominent peak at 4.24 eV, where its cross-section for each volume is 49 μm² per μm³ and ε is −0.50 + 6.2i for the polarisation that absorbs most. The sphere's plasmon needs ε₁ near −3.5 and a small ε₂.", "From 0.46 eV to 1.75 eV, ε₁ is negative for one polarisation and positive for another, and that is the widest of several such stretches. But to count as hyperbolic it has to be larger in size than ε₂ in both, and no such range is 0.05 eV wide. Within that stretch it comes nearest at 1.48 eV, where ε is −9.6 + 22i along a, 10 + 23i along b and 3.6 + 22i along c.", "The remaining notes are on the crystal's structure and ground state.", "The crystal lies 27 meV per atom above another structure of this formula, one from the Materials Project in space group P4/mmm."]}, "run_times": {"this_property": ["r²SCAN single point with independent-particle optics (8 atoms, 1,872 k-points, 60 empty bands, spin-polarised): 34 min on 16 vCPUs (AMD EPYC)."]}}